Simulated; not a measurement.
{"formula": "MnAu2Zn5", "space_group": "I4/mmm", "property": "altermagnetism and spin splitting", "method": {"name": "r²SCAN", "program": "dft", "known_error": "Its classing of a given order agreed with a second analysis for all 137 antiferromagnets in our tests, so it is as sure as the calculated order and structure."}, "notes": ["The values leave out spin–orbit coupling.", "The remaining notes are on the crystal's structure and ground state.", "r²SCAN can give a metal moments that are too large, or that the real one lacks, and can choose the wrong order."], "structure": {"cell": {"a": 3.97, "c": 15.142}, "sites": [["Mn", "2a", 0, 0, 0], ["Au", "4e", 0, 0, 0.234], ["Zn", "2b", 0, 0, 0.5], ["Zn", "8g", 0, 0.5, 0.1187]], "relaxed_in": "r²SCAN", "starting_structure": "a calculated one from the Alexandria database"}, "values": {"is_altermagnet": false, "largest_spin_moment_within_a_sphere_μB": 3.57}, "ground_state": {"method": "r²SCAN", "program": "dft", "energy_above_hull_meV_per_atom": 66, "magnetic_order": "antiferromagnetic"}, "notes_on_the_results": {"notes": ["In the calculated order, spins are parallel out to 7.94 Å, and opposed in all of the Mn–Mn pairs at 8.07 Å and in none at 8.88 Å. The real crystal's pattern can be another.", "It isn't an altermagnet, since a translation takes one spin's atoms to the other's, which makes the two spins' bands the same at every k-point. None of the orders that were searched is one."]}}